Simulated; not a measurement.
{"material": "amorphous SiO₂/largely crystalline HfO₂ with an oxide layer of Nb", "family": "dipole layers between amorphous silica and largely crystalline hafnia", "design": {"dopant": "Nb", "codopant": null, "share": 50}, "added_cations_1e14_per_cm2": {"Nb": 7.26}, "method": "Learned potentials made this structure. NEP89 quenched the two films, and PET-MAD relaxed them, and then, with every mass set to 25 u, melted the middle of the stack at 5000 K, held it at 3200 K for 4.5 ps, cooled it to 1400 K in 9 ps and then to 100 K, and relaxed it. r²SCAN at 500 eV (PAW, Γ point, dipole correction) then relaxed it for up to 12 steps, towards 0.12 eV/Å. Atoms tagged 0 stayed where the potentials put them, and those tagged 2 moved as one body. The undoped stacks' and crystalline oxides' values were calculated beforehand in the DFT code, with the same PAW files. A threshold shift is the vacuum step of a blank, which is the same stack with a layer of HfO₂, less this stack's.", "check_against_measurements": "This method missed its check: for six elements, differences between mean shifts were 0.32 V off, where 0.25 was allowed and predicting no change gives 0.44. That supports a large change's direction, and not its size. The other quantities are unchecked. No measured shift was compared for Nb.", "limits": "There is no silicon channel, gate metal or fixed charge, and the layer was put at the interface by hand. The potentials have no explicit long-range electrostatics. PET-MAD's energies favour large dipoles more than r²SCAN's do, so it probably exaggerates differences between layers. The slab's free faces can set its gap. The melt's height is fixed by an assumed volume for each oxide, which the added thickness mostly repeats.", "note": "This is one small glass. Its step scatters from glass to glass by 0.6 to 1.2 V, depending on the layer, so only the mean of many is a prediction. A state's shares are as the DFT code divides it among the atoms, and another division would give other shares.", "zero_of_the_shifts": "The blank only adds HfO₂ to HfO₂, which should shift nothing, yet its vacuum step lies 0.26 ± 0.05 V from that of the stack with no layer, for an unknown cause. So the zero of these shifts is unsure by about that much, and those from the blank were mostly more negative than the measured ones. This layer's mean shift is negative from the blank and positive from the stack with no layer, so the calculation doesn't show which way it moves a threshold.", "threshold_shift_of_all_cells_V": {"mean": -0.194, "standard_error": 0.054, "cells": 128, "mean_from_the_stack_with_no_layer": 0.071}, "r2SCAN": {"vacuum_step_hafnia_less_silica_eV": -1.847, "slab_gap_eV": 3.112, "highest_filled_state_shares": {"O": 0.95, "Si": 0.0, "Hf": 0.04, "Nb": 0.0}, "lowest_empty_state_shares": {"O": 0.31, "Si": 0.01, "Hf": 0.01, "Nb": 0.67}, "threshold_shift_V": 0.508, "largest_force_left_eV_per_angstrom": 0.064, "dopants": {"Nb": {"effective_coordination_number": 5.02, "oxygen_bond_angstrom": 1.947, "share_of_its_oxygens_on_Si": 0.38, "share_of_its_oxygens_on_Hf": 0.38}}, "Si_O_Si_bridges": 41, "oxygens_on_one_Si": 14, "O_O_bonds": 0}, "structure_from_the_learned_potentials": {"cell_angstrom": [10.5, 10.5, 30.0], "elements": "O Si O O O O Si O O O Si O O O Si O O Si O Si O Si O O O Si O Si Si O Si Si O O O O Si O O O O O Si O O O O O Si Si Si Si O O O O O O O O Si O O Si Si Si O O Si O Si O Hf O O O Hf Hf Hf O O O Hf Hf O O O Hf Hf O O Hf O O O O Hf O O Hf Hf Hf O O O O O O Hf O Hf O O O O O Hf O Hf Hf O Hf O Hf O O O O O O Hf O Hf O O O O O Hf Hf O O O O O O O O O Nb O Nb O Nb O O O Nb Nb Nb O O O Nb O Nb O O O O O O", "tags": "1010111101100101101110101000101111011100001000010010101001000001011011002222222111221221121211111221122211222111212121212121212122112212121112111111111111111111111111111111", "positions_angstrom": [[8.466, 2.867, 13.866], [9.276, 6.598, 8.907], [1.635, 10.492, 10.658], [2.996, 5.014, 5.19], [6.86, 1.381, 11.28], [8.337, 8.724, 12.975], [0.346, 9.941, 15.845], [10.422, 10.257, 12.47], [1.563, 6.036, 6.921], [8.79, 6.445, 10.455], [0.198, 0.623, 11.119], [9.256, 2.443, 7.474], [2.486, 1.594, 8.914], [5.806, 9.449, 12.804], [8.118, 1.306, 7.363], [9.321, 0.475, 10.248], [3.743, 6.126, 11.545], [5.619, 5.34, 8.461], [4.174, 4.816, 13.414], [3.02, 0.472, 9.949], [6.559, 4.916, 13.718], [3.418, 9.474, 7.444], [5.416, 3.483, 11.613], [8.483, 7.932, 8.388], [5.074, 1.43, 13.25], [4.455, 5.193, 5.892], [5.246, 6.572, 5.53], [1.819, 4.564, 6.257], [5.478, 0.028, 13.957], [4.248, 5.209, 7.55], [5.368, 1.875, 11.716], [0.912, 3.631, 10.445], [10.453, 7.45, 12.304], [0.14, 4.924, 11.046], [0.328, 7.123, 8.853], [7.735, 6.184, 17.295], [6.993, 8.67, 12.041], [2.39, 3.945, 11.165], [0.644, 3.569, 8.761], [4.739, 2.2, 7.607], [10.146, 8.079, 6.479], [4.772, 8.794, 6.868], [9.962, 8.819, 13.1], [6.522, 4.073, 7.942], [7.016, 1.912, 6.329], [3.622, 9.763, 9.046], [6.17, 6.789, 7.988], [7.247, 9.444, 10.604], [5.922, 2.996, 6.85], [5.887, 7.631, 6.615], [7.68, 0.493, 10.205], [8.675, 8.676, 6.963], [4.185, 1.129, 10.857], [8.685, 10.321, 7.012], [0.419, 2.245, 11.144], [0.257, 4.085, 6.154], [2.465, 3.141, 6.778], [0.086, 8.855, 14.626], [2.119, 8.528, 7.297], [7.323, 1.287, 8.778], [10.026, 3.853, 7.607], [3.101, 0.407, 6.711], [5.366, 3.873, 5.59], [9.744, 6.078, 11.74], [0.922, 7.451, 7.36], [8.114, 4.455, 13.988], [8.946, 5.404, 12.974], [9.201, 5.213, 8.008], [2.834, 5.021, 12.34], [5.714, 5.392, 10.028], [3.167, 1.871, 7.459], [7.318, 8.254, 6.125], [9.605, 2.427, 23.281], [8.25, 9.431, 24.741], [3.0, 5.927, 24.751], [8.25, 5.926, 24.743], [9.618, 5.926, 23.274], [6.949, 4.174, 24.38], [9.618, 9.428, 23.272], [1.023, 3.931, 19.664], [9.46, 7.646, 19.304], [6.748, 9.373, 20.929], [1.703, 7.677, 24.381], [6.955, 7.678, 24.372], [10.347, 2.756, 17.197], [8.192, 0.691, 22.791], [5.8, 2.429, 24.809], [10.261, 2.411, 19.151], [7.972, 7.689, 20.694], [2.942, 4.169, 22.8], [9.1, 0.642, 19.098], [1.696, 0.679, 24.388], [5.992, 4.236, 16.244], [4.052, 9.441, 21.148], [3.609, 0.009, 18.809], [6.537, 7.7, 19.014], [5.285, 9.396, 19.432], [0.548, 2.427, 24.81], [5.471, 4.175, 22.996], [2.769, 0.554, 20.546], [2.749, 4.297, 20.649], [4.366, 5.927, 23.278], [0.222, 4.175, 22.998], [5.81, 5.932, 24.801], [4.82, 1.19, 16.723], [9.274, 9.468, 21.117], [2.954, 7.679, 22.797], [5.47, 0.681, 22.996], [4.354, 2.428, 23.288], [3.24, 6.295, 15.488], [10.422, 9.539, 19.31], [3.984, 7.65, 19.228], [5.811, 9.426, 24.802], [6.777, 2.418, 20.938], [5.481, 7.679, 22.984], [1.116, 0.999, 19.509], [6.949, 0.68, 24.38], [1.479, 5.969, 21.071], [4.365, 9.429, 23.28], [6.75, 0.524, 16.915], [2.992, 2.43, 24.769], [2.612, 7.64, 20.723], [8.193, 4.168, 22.792], [7.776, 4.082, 20.725], [0.559, 5.931, 24.805], [1.516, 7.176, 18.911], [2.999, 9.43, 24.752], [3.354, 3.794, 15.66], [0.222, 0.682, 22.997], [2.941, 0.691, 22.802], [5.288, 5.953, 19.425], [6.801, 5.929, 20.853], [1.697, 4.174, 24.387], [8.242, 2.429, 24.76], [4.922, 6.341, 17.306], [0.233, 7.678, 22.988], [4.201, 9.932, 14.807], [8.205, 7.679, 22.787], [7.759, 0.696, 20.669], [0.068, 5.834, 19.566], [9.339, 2.502, 21.045], [0.558, 9.424, 24.804], [5.35, 9.24, 17.26], [9.322, 5.86, 21.148], [6.032, 7.03, 15.196], [9.768, 0.634, 15.448], [7.819, 2.34, 16.864], [6.448, 7.118, 11.948], [0.122, 9.405, 17.337], [6.686, 7.726, 16.896], [8.635, 4.543, 15.572], [7.544, 4.252, 17.345], [3.476, 5.036, 18.917], [3.59, 10.299, 16.556], [6.702, 0.258, 14.957], [1.344, 5.543, 16.932], [3.5, 2.425, 20.939], [2.912, 6.726, 17.51], [9.573, 2.482, 15.484], [4.972, 5.421, 15.222], [6.474, 0.478, 18.985], [2.854, 8.444, 16.934], [4.122, 5.888, 21.176], [1.854, 4.659, 15.312], [6.413, 4.276, 18.904], [5.526, 5.427, 11.886], [0.628, 3.243, 14.786], [1.694, 5.3, 13.441], [8.98, 4.275, 18.962], [1.821, 0.202, 15.941], [7.82, 9.142, 16.813], [1.491, 9.29, 20.64]]}, "structure_after_r2SCAN": {"cell_angstrom": [10.5, 10.5, 30.0], "elements": "O Si O O O O Si O O O Si O O O Si O O Si O Si O Si O O O Si O Si Si O Si Si O O O O Si O O O O O Si O O O O O Si Si Si Si O O O O O O O O Si O O Si Si Si O O Si O Si O Hf O O O Hf Hf Hf O O O Hf Hf O O O Hf Hf O O Hf O O O O Hf O O Hf Hf Hf O O O O O O Hf O Hf O O O O O Hf O Hf Hf O Hf O Hf O O O O O O Hf O Hf O O O O O Hf Hf O O O O O O O O O Nb O Nb O Nb O O O Nb Nb Nb O O O Nb O Nb O O O O O O", "tags": "1010111101100101101110101000101111011100001000010010101001000001011011002222222111221221121211111221122211222111212121212121212122112212121112111111111111111111111111111111", "positions_angstrom": [[7.915, 2.83, 13.734], [9.276, 6.598, 8.907], [1.548, 10.448, 10.589], [2.996, 5.014, 5.19], [6.765, 1.388, 11.27], [8.101, 8.736, 12.809], [-0.155, 9.869, 15.713], [10.341, 10.122, 12.416], [1.563, 6.036, 6.921], [8.668, 6.412, 10.402], [0.095, 0.517, 11.076], [9.256, 2.443, 7.474], [2.486, 1.594, 8.914], [5.539, 9.451, 12.708], [8.118, 1.306, 7.363], [9.197, 0.336, 10.254], [3.481, 6.104, 11.431], [5.619, 5.34, 8.461], [3.824, 4.749, 13.301], [2.961, 0.445, 9.94], [6.211, 5.028, 13.638], [3.418, 9.474, 7.444], [5.243, 3.485, 11.588], [8.483, 7.932, 8.388], [4.953, 1.453, 13.247], [4.455, 5.193, 5.892], [5.246, 6.572, 5.53], [1.819, 4.564, 6.257], [5.123, -0.027, 13.882], [4.248, 5.209, 7.55], [5.267, 1.879, 11.712], [0.755, 3.539, 10.419], [10.221, 7.331, 12.286], [-0.098, 4.785, 11.012], [0.328, 7.123, 8.853], [7.076, 6.084, 17.126], [6.726, 8.682, 11.928], [2.232, 3.859, 11.07], [0.644, 3.569, 8.761], [4.739, 2.2, 7.607], [10.146, 8.079, 6.479], [4.772, 8.794, 6.868], [9.716, 8.728, 12.994], [6.522, 4.073, 7.942], [7.016, 1.912, 6.329], [3.622, 9.763, 9.046], [6.17, 6.789, 7.988], [6.993, 9.454, 10.499], [5.922, 2.996, 6.85], [5.887, 7.631, 6.615], [7.562, 0.473, 10.193], [8.675, 8.676, 6.963], [4.092, 1.092, 10.887], [8.685, 10.321, 7.012], [0.267, 2.145, 11.103], [0.257, 4.085, 6.154], [2.465, 3.141, 6.778], [-0.304, 8.718, 14.561], [2.119, 8.528, 7.297], [7.323, 1.287, 8.778], [10.026, 3.853, 7.607], [3.101, 0.407, 6.711], [5.366, 3.873, 5.59], [9.531, 5.958, 11.709], [0.922, 7.451, 7.36], [7.702, 4.438, 13.889], [8.662, 5.301, 12.91], [9.201, 5.213, 8.008], [2.567, 4.984, 12.2], [5.633, 5.369, 10.02], [3.167, 1.871, 7.459], [7.318, 8.254, 6.125], [8.647, 2.266, 23.068], [7.292, 9.27, 24.529], [2.042, 5.766, 24.539], [7.292, 5.766, 24.53], [8.66, 5.765, 23.062], [5.99, 4.014, 24.168], [8.66, 9.268, 23.06], [0.173, 3.763, 19.48], [8.655, 7.507, 19.144], [5.86, 9.204, 20.758], [0.745, 7.516, 24.169], [5.997, 7.517, 24.16], [9.766, 2.634, 17.006], [7.234, 0.53, 22.578], [4.842, 2.268, 24.597], [9.404, 2.268, 18.923], [7.105, 7.53, 20.495], [1.984, 4.009, 22.588], [8.163, 0.52, 18.789], [0.737, 0.518, 24.176], [5.371, 4.109, 16.011], [3.144, 9.263, 20.932], [2.809, -0.105, 18.601], [5.72, 7.518, 18.857], [4.432, 9.226, 19.264], [-0.41, 2.266, 24.598], [4.513, 4.014, 22.784], [1.901, 0.39, 20.318], [1.899, 4.126, 20.417], [3.408, 5.767, 23.066], [-0.736, 4.014, 22.785], [4.852, 5.772, 24.588], [4.281, 1.106, 16.608], [8.369, 9.361, 20.897], [1.996, 7.519, 22.584], [4.512, 0.52, 22.784], [3.395, 2.268, 23.075], [2.641, 6.222, 15.236], [9.542, 9.415, 19.107], [3.172, 7.48, 19.003], [4.853, 9.265, 24.59], [5.882, 2.294, 20.734], [4.522, 7.518, 22.772], [0.196, 0.852, 19.403], [5.99, 0.519, 24.167], [0.601, 5.815, 20.864], [3.407, 9.268, 23.068], [6.244, 0.427, 16.942], [2.033, 2.269, 24.557], [1.757, 7.461, 20.482], [7.234, 4.008, 22.58], [6.907, 3.934, 20.506], [-0.4, 5.77, 24.592], [0.73, 6.949, 18.651], [2.041, 9.27, 24.54], [2.768, 3.713, 15.486], [-0.736, 0.521, 22.785], [1.982, 0.53, 22.589], [4.453, 5.755, 19.222], [5.909, 5.765, 20.69], [0.739, 4.014, 24.175], [7.284, 2.268, 24.548], [4.216, 6.195, 17.116], [-0.726, 7.517, 22.775], [3.721, 9.951, 14.586], [7.247, 7.519, 22.575], [6.877, 0.568, 20.48], [-0.77, 5.683, 19.38], [8.428, 2.322, 20.815], [-0.4, 9.264, 24.591], [4.65, 9.105, 17.107], [8.423, 5.7, 20.932], [5.395, 7.055, 15.063], [9.237, 0.502, 15.238], [7.236, 2.244, 16.723], [6.182, 7.141, 11.859], [-0.476, 9.364, 17.196], [6.032, 7.634, 16.801], [8.14, 4.459, 15.492], [6.869, 4.148, 17.127], [2.697, 4.817, 18.704], [3.072, 10.256, 16.346], [6.244, 0.037, 15.02], [0.681, 5.471, 16.578], [2.624, 2.255, 20.754], [2.166, 6.657, 17.248], [9.03, 2.351, 15.295], [4.382, 5.424, 15.09], [5.574, 0.352, 18.883], [2.162, 8.346, 16.672], [3.224, 5.746, 20.961], [1.28, 4.534, 15.044], [5.679, 4.163, 18.668], [5.274, 5.442, 11.83], [0.054, 3.117, 14.542], [1.33, 5.209, 13.199], [8.211, 4.132, 18.762], [1.283, 0.171, 15.789], [7.21, 9.008, 16.95], [0.62, 9.102, 20.366]]}, "run_times": ["melt and quench of 2 cells with the learned potential PET-MAD, 64 runs (172 atoms): 2,460 to 5,323 s each on 4 vCPUs (AMD EPYC, Intel Xeon).", "r²SCAN relaxation, 128 runs (172 atoms): 103 to 619 s each on 16 vCPUs (AMD EPYC, Intel Xeon).", "HSE06 single point, 4 runs (172 atoms): 422 to 573 s each on 16 vCPUs (AMD EPYC)."]}